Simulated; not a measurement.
{"formula": "Mg4Pd15Sb", "space_group": "P4/mmm", "property": "orbital make-up of the electronic states", "method": {"name": "r²SCAN, with Löwdin's projections of the states", "program": "our DFT code", "known_error": "In our tests on 61 crystals, our DFT code and VASP agreed within 0.05 eV on a centre and 1 point on a share nine times in ten, but another choice of orbitals often changes a share by 10 to 60% of itself, and typically moves a centre by 0.1 eV, or by 0.3 for an early metal's d and 0.7 for a metal's p."}, "notes": ["Our DFT code projects the states on free atoms' orbitals, made orthogonal by Löwdin's method, and our own script averages over energy, so counts and shares are approximate.", "A shell's centre is the mean energy of the middle 80% of its filled states, over all its element's atoms, and its marks are the means around their 10% and 90% points. Its count includes its share of the bonds, so a formally empty shell has one too.", "Energies are from the Fermi level, and states are counted down to −12 eV, or −17 for Sb 5s and Sb 5p. A shell may have gaps between its marks, so its centre is a mean and needn't be a level. Weight in a distant band can pull a mark far out, and the centre too.", "Densities of states are of both spins, and are converged to about 5%, except beside narrow peaks and in dips. Those at the Fermi level are averaged over about 0.1 eV, so beside a steep edge they take in its tail.", "The rest of the states lies in shells that aren't named, such as most elements' outer s, or in no orbital, as between the atoms. Most metals' empty p shells aren't projected on, so their neighbours' counts and shares take in part of that weight.", "These states are calculated without spin–orbit coupling, which would split Sb 5p."], "values": {"filled_shells": {"Pd 4d": {"electrons_per_atom": 9.4, "centre_eV": -2.6, "lower_mark_eV": -4.4, "upper_mark_eV": -0.8}, "Sb 5s": {"electrons_per_atom": 1.6, "centre_eV": -9.63, "lower_mark_eV": -11.5, "upper_mark_eV": -1.1}, "Sb 5p": {"electrons_per_atom": 3.0, "centre_eV": -4.9, "lower_mark_eV": -6.4, "upper_mark_eV": -1.4}}, "states_at_the_fermi_level_per_eV_per_atom": 0.77, "mean_states_per_eV_per_atom_in_ranges_from_the_fermi_level": {"−1.5 to 0 eV": 1.28, "−0.3 to 0 eV": 0.97, "0 to 0.3 eV": 0.59, "0 to 1.5 eV": 0.32}, "shares_at_the_fermi_level_percent": {"Pd 4d": 82, "Sb 5p": 2, "the rest": 16}, "states_at_the_fermi_level_per_eV_per_atom_of_its_element": {"Pd 4d": 0.84, "Sb 5s": 0.04, "Sb 5p": 0.32}}, "structure": {"cell": {"a": 3.96, "c": 19.64}, "sites": [["Mg", "2g", 0, 0, 0.2034], ["Mg", "2g", 0, 0, 0.4006], ["Pd", "1c", 0.5, 0.5, 0], ["Pd", "2e", 0, 0.5, 0.5], ["Pd", "2h", 0.5, 0.5, 0.2028], ["Pd", "2h", 0.5, 0.5, 0.4015], ["Pd", "4i", 0, 0.5, 0.1025], ["Pd", "4i", 0, 0.5, 0.3024], ["Sb", "1a", 0, 0, 0]], "relaxed_in": "r²SCAN", "starting_structure": "a calculated one from the Alexandria database"}, "ground_state": {"method": "r²SCAN", "program": "our DFT code", "energy_above_hull_meV_per_atom": 11, "magnetic_order": "none"}, "notes_on_the_results": {"notes": ["Within 1.5 eV of the Fermi level the density of states, per eV and atom and averaged over about 0.1 eV, is highest (2.24) at the lower end of that range. Within 1.5 eV of the Fermi level it is lowest (0.22) at +1.10 eV."]}, "run_times": {"this_property": ["Our DFT code, r²SCAN single point with density of states (20 atoms, 243 k-points, 1,156-point k-mesh for the density of states): 39 s on 16 vCPUs (AMD EPYC)."]}}